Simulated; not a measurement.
{"formula": "BiTeCl", "space_group": "P6_3mc", "property": "relaxed structure and ground state", "method": {"name": "vdW-DF3-opt2", "program": "VASP 6.6.1", "in_general": "The crystal is relaxed with density functional theory in VASP, a plane-wave PAW code, using vdW-DF3-opt2, a nonlocal van der Waals functional, with spin. DFT starts from a learned potential's guess (PET-MAD or PET-OMat) where that lies near the starting structure, and from the starting structure too where the guess goes far. A few collinear magnetic orders are tried wherever a moment survives, and the relaxation keeps the starting symmetry unless such an order lowers it. All this is at 0 K, for perfectly ordered crystals, without zero-point energy, spin–orbit coupling or a Hubbard U. VASP gives the energies, forces and stresses, and our own optimiser moves the atoms and the cell, with the stress corrected for the finite cutoff.", "caveats": ["Spin–orbit coupling, which is left out, may narrow or close this gap. In our tests on 266 insulators with bismuth, pooled over methods from PBE and r²SCAN to hybrids and G₀W₀, it took 0.45 eV off the gap in the median, and up to 1.7."]}, "structure": {"cell": {"a": 4.262, "c": 12.48}, "sites": [["Bi", "2b", "1/3", "2/3", 0], ["Te", "2b", "1/3", "2/3", 0.3587], ["Cl", "2a", 0, 0, 0.1358]], "relaxed_in": "vdW-DF3-opt2", "starting_structure": "a calculated one from the Materials Project", "before_relaxation": {"space_group": "P6_3mc", "cell": {"a": 4.284, "c": 13.09}, "sites": [["Bi", "2b", "1/3", "2/3", 0], ["Te", "2b", "1/3", "2/3", 0.3668], ["Cl", "2a", 0, 0, 0.126]]}}, "values": {"volume_Å3_per_atom": 32.73, "density_g_per_cm3": 6.29, "formation_energy_eV_per_atom": -0.661, "band_gap_eV": 1.11, "least_direct_gap_eV": 1.13, "magnetic_order": "none"}, "notes_on_the_results": {"notes": ["Relaxed BiTeCl: space group P6_3mc, 6 atoms in the primitive cell, 32.73 Å³ per atom, 6.29 g/cm³", "Neighbours: Bi has 3 Cl at 2.99 Å and 3 Te at 3.03 Å. Te has 3 Bi at 3.03 Å. Cl has 3 Bi at 2.99 Å.", "The strongest bonds, judged by their lengths, form layers, and the shortest contact between those is Te–Cl at 3.71 Å.", "Formation energy: −0.661 eV per atom, from rhombohedral Bi (space group R-3m), trigonal Te (space group P3_121) and Cl₂ molecules.", "Magnetism: no moments survive from a start with parallel spins.", "Band gap (vdW-DF3-opt2): 1.11 eV, indirect, from a point near k = (0.05, 0, 0) to Γ. At their nearest, the two edges' k-points lie 0.08 Å⁻¹ apart. The least direct gap is 1.13 eV, at Γ. Spin–orbit coupling, which is left out, may narrow or close this gap. In our tests on 266 insulators with bismuth, pooled over methods from PBE and r²SCAN to hybrids and G₀W₀, it took 0.45 eV off the gap in the median, and up to 1.7. Here k is in the reciprocal axes of the conventional cell."]}, "run_times": {"this_calculation": ["VASP, vdW-DF3-opt2 single point (6 atoms, 50 k-points, spin-polarised, light settings): 43 s on 16 vCPUs (AMD EPYC).", "The learned potential PET-OMat, finite-difference Hessian to precondition DFT's relaxation, 2 runs (6 atoms): 7 to 9 s each on 4 vCPUs (AMD EPYC).", "VASP, vdW-DF3-opt2 relaxation, 2 runs (6 atoms): 87 s (147 k-points, 4 steps) and 2.8 min (50 k-points, 5 steps) on 16 vCPUs (AMD EPYC).", "VASP, vdW-DF3-opt2 single point with band energies, 2 runs (6 atoms, 54 k-points): 55 s (bands at 14 k-points) and 57 s (bands at 65 k-points) on 16 vCPUs (AMD EPYC).", "Together these used 1.8 vCPU-hours."]}}